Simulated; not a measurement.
{"formula": "MnIn2Se3S", "space_group": "P1", "property": "electric field gradients and quadrupole couplings", "method": {"name": "r²SCAN+rVV10", "program": "dft", "known_error": "In our tests on 74 crystals, none a known magnet or with a U, 83 quadrupole couplings lay typically 10% from the measured ones, but small ones can be far off, and in four salts with nearly degenerate d orbitals Fe's Mössbauer splittings were mostly 1.6 to 3 times too large."}, "notes": ["The gradients are for atoms at rest. Vzz is the tensor's principal value of largest size. A coupling is the size of eQVzz/h, for the isotope's tabulated quadrupole moment Q (Stone, IAEA, INDC(NDS)-0833, 2021). A site's number counts its element's sites in the structure's order.", "Spin–orbit coupling is left out, which can move the gradients at and beside In. In our tests it moved some heavy elements' by next to nothing, and Bi's in Bi₂Se₃ by over half.", "The gradients are those of the magnetic state, whose order, uneven filling of the orbitals or slight distortion can give a site a gradient or an asymmetry that the structure's symmetry forbids. Where it makes a site's atoms differ, the largest is given. An NQR line leaves out the hyperfine field of that order, which would split it.", "The remaining notes are on the crystal's structure and ground state.", "Without a U, the gap in r²SCAN+rVV10 of a compound with moments on an open d shell can be several times too narrow.", "r²SCAN+rVV10 can choose the wrong magnetic order, or give one to a crystal that really has none."], "structure": {"cell": {"a": 5.716, "b": 5.747, "c": 6.998, "alpha": 65.81, "beta": 66.05, "gamma": 89.72}, "sites": [["Mn", "1a", 0, 0, 0], ["In", "1a", 0.2412, 0.7553, 0.5105], ["In", "1a", 0.4861, 0.5055, 0.0067], ["Se", "1a", 0.0746, 0.1372, 0.2755], ["Se", "1a", 0.6351, 0.6019, 0.2749], ["Se", "1a", 0.8556, 0.3611, 0.7379], ["S", "1a", 0.3727, 0.8924, 0.7531]], "relaxed_in": "r²SCAN+rVV10", "starting_structure": "a calculated one from the Open Quantum Materials Database"}, "values": {"sites": {"Mn": {"Vzz_1e21_V_per_m2": -1.29, "asymmetry": 0.28, "isotope": "55Mn", "quadrupole_coupling_size_MHz": 10.3, "highest_NQR_line_MHz": 3.05}, "In1": {"Vzz_1e21_V_per_m2": 1.17, "asymmetry": 0.61, "Vzz_axis": "at 78° to its shortest bond (to S)", "isotope": "115In", "quadrupole_coupling_size_MHz": 21.9, "highest_NQR_line_MHz": 3.53}, "In2": {"Vzz_1e21_V_per_m2": 0.76, "asymmetry": 0.65, "Vzz_axis": "at 44° to its shortest bond (to S)", "isotope": "115In", "quadrupole_coupling_size_MHz": 14.3, "highest_NQR_line_MHz": 2.3}, "Se1": {"Vzz_1e21_V_per_m2": -18.8, "asymmetry": 0.52}, "Se2": {"Vzz_1e21_V_per_m2": -19.7, "asymmetry": 0.52}, "Se3": {"Vzz_1e21_V_per_m2": -19.3, "asymmetry": 0.48}, "S": {"Vzz_1e21_V_per_m2": -9.01, "asymmetry": 0.61, "isotope": "33S", "quadrupole_coupling_size_MHz": 15.1, "highest_NQR_line_MHz": 8.01}}}, "ground_state": {"method": "r²SCAN+rVV10", "program": "dft", "energy_above_hull_meV_per_atom": 24, "magnetic_order": "antiferromagnetic"}, "notes_on_the_results": {"notes": ["By Löwdin's projections, In1's p orbital along the axis of Vzz holds 0.54 electrons, and the two across it 0.52 each on average; In2's p orbital along the axis of Vzz holds 0.53 electrons, and the two across it 0.53 each on average. These counts move charge from anions to cations, so they compare only between sites with like neighbours, and to about 0.03 electron. In our tests an imbalance of under 0.2 electron followed the gradient poorly."]}, "run_times": {"this_property": ["r²SCAN+rVV10 single point with electric field gradients (14 atoms, 120 k-points, spin-polarised): 48 s on 16 vCPUs (AMD EPYC).", "r²SCAN+rVV10 single point (14 atoms, 120 k-points, spin-polarised): 62 s on 16 vCPUs (AMD EPYC).", "Together these used 29 vCPU-minutes."]}}